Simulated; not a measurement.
{"formula": "BaSr2CaPt", "space_group": "P4/mmm", "property": "Bader charges", "method": {"name": "r²SCAN, with Bader's analysis of the density", "program": "our DFT code", "known_error": "In our tests on over 100 crystals, our DFT code's and VASP's mean charges of an element differed by 0.01 e in the median, and by about 0.3 e at most, in perchlorates, where our DFT code's match a calculation with all the electrons."}, "notes": ["A Bader charge is not an oxidation state: in a salt it's usually smaller, and in an alloy it also counts how the atoms share the space.", "Our own script averages the atoms' charges, and gives any maximum of the density on a bond between two like atoms of a non-metal or metalloid to those atoms.", "Electrons between the atoms, as in an electride, count as an atom's unless the density has a maximum there.", "The values leave out spin–orbit coupling."], "structure": {"cell": {"a": 6.045, "c": 6.191}, "sites": [["Ba", "1a", 0, 0, 0], ["Sr", "2e", 0, 0.5, 0.5], ["Ca", "1c", 0.5, 0.5, 0], ["Pt", "1b", 0, 0, 0.5]], "relaxed_in": "r²SCAN", "starting_structure": "a calculated one from the Alexandria database"}, "values": {"mean_charges_e": {"Ba": 0.95, "Sr": 1.09, "Ca": -0.99, "Pt": -2.15}, "mean_basin_volumes_Å3": {"Ba": 37.6, "Sr": 29.8, "Ca": 79.9, "Pt": 49.2}}, "ground_state": {"method": "r²SCAN", "program": "our DFT code", "energy_above_hull_meV_per_atom": 67, "magnetic_order": "none"}, "run_times": {"this_property": ["Our DFT code, r²SCAN single point with Bader charges (5 atoms, 392 k-points): 18 s on 4 vCPUs (Intel Xeon)."]}}